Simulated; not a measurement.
{"formula": "Ba3MgSb2O9", "space_group": "P6_3/mmc", "property": "surface energy and band edges", "of": {"face": "(0 0 0 1)", "termination": "half a plane of Mg, with BaO3 at 1.23 Å beneath it as cut"}, "method": {"name": "r²SCAN on a slab, with HSE06 for the band edges that are marked so", "program": "dft", "known_error": "In our tests on ten faces, ionisation energies were on average 0.4 eV off in HSE06 and 0.8 in r²SCAN, and up to 1.1 and 1.7 too low (MgO), and seven faces' affinities 0.3 and 0.4 eV off on average, and up to 0.9 and 1.2; the surface energy is untested."}, "notes": ["The band edges are the crystal's own, and leave out the face's states in the gap.", "The cut leaves half of one plane on each side, and a face that ends in a whole plane can have very different values.", "The cut breaks 20.2 Ba–O (3.00 Å) and 10.1 Mg–O (2.10 Å) bonds per nm², for the two new faces together.", "The slab is bare and stoichiometric. A learned potential (PET-OMat) chose its cut and starting positions, from which r²SCAN relaxed it, with its middle held. A reconstruction may have been missed.", "The values leave out spin–orbit coupling.", "The remaining notes are on the crystal's structure and ground state.", "The gap in r²SCAN is typically 20 to 30% too narrow, by our tests."], "caution": "Some of these results are doubtful; see the notes after them.", "structure": {"cell": {"a": 5.859, "c": 14.459}, "sites": [["Ba", "2b", 0, 0, 0.25], ["Ba", "4f", "1/3", "2/3", 0.0891], ["Mg", "2a", 0, 0, 0], ["Sb", "4f", "1/3", "2/3", 0.6512], ["O", "6h", 0.5185, 0.037, 0.25], ["O", "12k", 0.1692, 0.3384, 0.5837]], "relaxed_in": "r²SCAN", "starting_structure": "a measured one from the Crystallography Open Database", "slab": {"atoms": 120, "thickness_A": 28.9, "surface_cell": {"a": 5.86, "b": 10.15, "gamma": 90.0}}}, "values": {"surface_energy_J_per_m2": 1.18, "ionisation_energy_eV": 4.84, "electron_affinity_eV": 1.04, "ionisation_energy_hse06_eV": 5.6, "electron_affinity_hse06_eV": 0.78, "gap_at_face_eV": 3.25, "filled_surface_states_above_valence_top_eV": 0.18, "empty_surface_states_below_conduction_bottom_eV": 0.38, "tensile_surface_stress_averaged_over_directions_N_per_m": -1.5, "outer_atoms_move_out_from_slab_middle_A": {"Mg": -0.53}}, "ground_state": {"method": "r²SCAN", "program": "dft", "energy_above_hull_meV_per_atom": 0, "magnetic_order": "none"}, "notes_on_the_results": {"notes": ["The lowest of the face's empty states lies only 1.42 eV under the vacuum level, and so may reach well outside the face."]}, "run_times": {"this_property": ["The learned potential PET-OMat, first guess at the structure, which DFT may not use (30 atoms): 9 s on 4 vCPUs (AMD EPYC).", "The learned potential PET-OMat, screening and relaxations of candidate slabs, 6 runs: from 85 s (at most 128 atoms, 1 face) to 5.5 min (at most 128 atoms, 9 faces) on 16 vCPUs, summing to 20 min.", "r²SCAN relaxation in a fixed cell, 8 runs (cell with vacuum): from 33 s (60 atoms, 6 k-points, 7 steps) to 2.0 min (120 atoms, 6 k-points, 6 steps) on 16 vCPUs (AMD EPYC), summing to 9.4 min.", "r²SCAN single point, 18 runs: from 16 s (90 atoms, 3 k-points, cell with vacuum) to 14 min (150 atoms, 40 k-points, cell with vacuum) on 16 vCPUs, summing to 45 min.", "r²SCAN single point, 3 runs (30 atoms): from 30 s (40 k-points) to 39 s (48 k-points) on 4 vCPUs (AMD EPYC), summing to 1.7 min.", "r²SCAN single point with band energies, 4 runs (8 k-points, bands at 18 k-points, cell with vacuum): from 2.4 min (120 atoms) to 4.4 min (150 atoms) on 16 vCPUs (AMD EPYC), summing to 14 min.", "r²SCAN single point with band energies (30 atoms, 32 k-points, bands at 1 k-point): 17 s on 4 vCPUs (AMD EPYC).", "HSE06 single point with band energies (30 atoms, 32 k-points, bands at 1 k-point): 40 s on 16 vCPUs (AMD EPYC).", "HSE06 single point, 4 runs (cell with vacuum): from 94 s (60 atoms, 6 k-points) to 3.0 min (90 atoms, 3 k-points) on 16 vCPUs (AMD EPYC), summing to 9.0 min.", "Together these used 26 vCPU-hours.", "These runs were for 6 cuts of its faces together."]}}